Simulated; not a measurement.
{"material": "amorphous Al₄₀Si₄₀Ca₂₀ oxynitride with 28% N", "nominal_atomic_percent": {"Al": 16.64, "Ca": 8.32, "N": 16.35, "O": 42.04, "Si": 16.64}, "how_its_cells_were_made": "The learned potential PET-MAD-S 1.6 cooled 6 melts of about 101 atoms (starting temperature 3600 to 4100 K) at 80 to 90 K/ps, with its pressure corrected to DFT's, to 45% of their starting temperature, and then to 300 K in a few ps. VASP, in r²SCAN+rVV10 without spin, then relaxed each glass's atoms and volume at 0 K. Springs kept the hot anions from pairing. So fast a quench leaves more disorder than a real glass has, and the composition may really crystallise or unmix.", "cells": 6, "density": {"method": "The volume that VASP's r²SCAN+rVV10 gave after the learned potential's quench.", "known_error": "It was 4% from the measured density (root mean square) in 45 oxide glasses and dense films.", "g_per_cm3": 2.87}, "thermal_conductivity": {"method": "Calculated by the harmonic theory of Allen and Feldman, in r²SCAN+rVV10 without spin, by our plane-wave PAW DFT code. That relaxed each cell's atoms again at its volume, to 0.003 eV/Å, and found its force constants by perturbation theory, at 500 eV and Γ. They were interpolated to 4×4×4 wavevectors, with the long-ranged forces of the Born charges. A mode's diffusivity sums its couplings to the others by the heat flux, and we gave that sum's delta function a Gaussian's standard deviation of 1.4 to 1.5 meV, which is four spacings of the lower half of the modes. The modes have Bose–Einstein statistics, and the structure is frozen at every temperature. Anharmonicity, the long free paths of sound waves, any electrons' heat and a film's interfaces are left out.", "known_error": "It usually reads low, and it failed its check on films. For about 55 bulk oxide glasses at room temperature, it gave a median 0.8 of the measured value, and 0.65 to 1.1 for eight in ten. About a quarter of those were measured as diffusivities, which we multiplied by our own heat capacities. For 19 oxide and nitride films the median was 0.8 too, but that range was 0.5 to 1.6, and it predicted the changes between one laboratory's films no better than assuming none. In–Zn and In–Ga–Zn oxides read 0.45 to 0.75, and no oxide of Hf or Zr could be checked. Other temperatures are nearly unchecked, and the cold values can be much lower still, as Si₃N₄'s was at 100 K.", "numerical_tests": "In tests on three to fourteen oxide cells each, other k-points, a higher cutoff or HSE06 moved the value at 300 K by under 2%. Twice the atoms moved Al₂O₃'s by 2%, and SiO₂'s by −1 ± 8%. VASP's force constants, with our own sum, agreed within 3% in two cells.", "at_300_k_w_per_m_k": 1.03, "its_standard_error_over_the_cells": 0.02, "by_cell_at_300_k_w_per_m_k": {"1": 1.03, "2": 0.962, "3": 1.03, "4": 1.03, "5": 1.11, "6": 1.04}, "thermal_diffusivity_at_300_k_mm2_per_s": 0.488, "by_temperature_w_per_m_k": {"100 K": 0.468, "150 K": 0.686, "200 K": 0.842, "250 K": 0.953, "300 K": 1.03, "400 K": 1.14, "500 K": 1.21, "600 K": 1.25}}, "minimum_thermal_conductivity": {"method": "Cahill and Pohl's formula, for comparison, with the speeds of sound from Voigt's averages of VASP's r²SCAN+rVV10 elastic constants. For those a learned potential proposed how the ions follow a strain.", "known_error": "For about 75 oxides and nitrides, the value at 300 K was a median 1.0 times the measured one, and 0.7 to 1.6 for eight in ten. Such cells' Young's moduli average about a fifth under the measured ones, so the speeds are probably a tenth low.", "longitudinal_and_transverse_speeds_km_per_s": [7.23, 4.02], "at_300_k_w_per_m_k": 1.3, "at_high_temperature_w_per_m_k": 1.6}, "thermodynamics": {"method": "Our harmonic sums over the same r²SCAN+rVV10 modes of our DFT code, at constant volume.", "known_error": "They weren't checked against measurements. They leave out anharmonicity, expansion, the glass transition and the configurational entropy.", "heat_capacity_j_per_g_k": {"100 K": 0.245, "150 K": 0.403, "200 K": 0.537, "250 K": 0.648, "300 K": 0.738, "400 K": 0.867, "500 K": 0.95, "600 K": 1.0}, "vibrational_entropy_at_300_k_j_per_k_and_mole_of_atoms": 14.2, "zero_point_energy_mev_per_atom": 93.2}, "vibrations": {"method": "Our sums over the same harmonic r²SCAN+rVV10 modes and Allen–Feldman diffusivities of our DFT code, with the cells pooled. A participation ratio is 1 where all atoms share a mode's energy equally.", "known_error": "They weren't checked against measurements. In four cells of various glasses, VASP's wavenumbers agreed within about 5 cm⁻¹ (root mean square). So small a cell describes the lowest band poorly, and overstates a localised mode's participation ratio.", "columns": ["per cent of the modes", "their mean diffusivity in mm²/s", "per cent of the conductivity at 300 K", "their mean participation ratio at Γ", "per cent of the infrared intensity at Γ, by the Born charges of every cell"], "by_wavenumber_per_cm": {"0 to 100": [3.7, 1.019, 12.0, 0.27, 0.6], "100 to 200": [13.1, 0.66, 26.6, 0.35, 2.6], "200 to 300": [14.4, 0.572, 23.7, 0.46, 4.2], "300 to 400": [13.7, 0.471, 16.6, 0.47, 6.6], "400 to 500": [11.1, 0.367, 9.1, 0.45, 8.2], "500 to 600": [8.6, 0.288, 4.7, 0.36, 7.3], "600 to 700": [8.3, 0.244, 3.1, 0.31, 9.8], "700 to 800": [7.1, 0.194, 1.7, 0.24, 14.2], "800 to 900": [6.7, 0.171, 1.1, 0.15, 18.2], "900 to 1000": [6.9, 0.185, 0.9, 0.15, 15.3], "1000 to 1100": [4.7, 0.219, 0.6, 0.11, 9.6], "1100 to 1200": [1.5, 0.149, 0.1, 0.05, 2.8], "1200 to 1300": [0.1, 0.078, 0.0, 0.02, 0.4]}}, "dielectric_response": {"method": "Perturbation theory in r²SCAN+rVV10 by our DFT code, on a shifted 2×2×2 mesh, with the ions' part from the harmonic modes at Γ. One soft mode can dominate that part in a cell, so these are medians over every cell.", "known_error": "These weren't themselves checked against measurements. In 356 oxide cells both constants were a median 2% above those of a method in VASP, whose static constant erred by about 25% against measured oxides. That one was 1.6 to 1.8 times too high for five of nine films with much La or Zr, and only 0.4 to 0.6 of the four highest measured constants, those of Nb₂O₅, SrTa₂O₆, LaLuO₃ and a bismuth borate.", "electronic_dielectric_constant": 3.03, "static_dielectric_constant": 9.1, "mean_born_charges_e": {"Al": 2.64, "Ca": 2.42, "N": -2.18, "O": -1.88, "Si": 3.05}}, "run_times": ["r²SCAN+rVV10 relaxation, perturbation theory with a field and Allen–Feldman sums in our DFT code, 6 runs (99 to 103 atoms): 280 to 474 s each on 16 vCPUs (AMD EPYC)."]}